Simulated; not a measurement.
{"formula": "Ba4AgAu3", "space_group": "Pm", "property": "orbital make-up of the electronic states", "method": {"name": "r²SCAN, with Löwdin's projections of the states", "program": "our DFT code", "known_error": "In our tests on 61 crystals, our DFT code and VASP agreed within 0.05 eV on a centre and 1 point on a share nine times in ten, but another choice of orbitals often changes a share by 10 to 60% of itself, and typically moves a centre by 0.1 eV, or by 0.3 for an early metal's d and 0.7 for a metal's p."}, "notes": ["Our DFT code projects the states on free atoms' orbitals, made orthogonal by Löwdin's method, and our own script averages over energy, so counts and shares are approximate.", "A shell's centre is the mean energy of the middle 80% of its filled states, over all its element's atoms, and its marks are the means around their 10% and 90% points. Its count includes its share of the bonds, so a formally empty shell has one too.", "Energies are from the Fermi level, and states are counted down to −12 eV, or −17 for Ba 5p. A shell may have gaps between its marks, so its centre is a mean and needn't be a level. Weight in a distant band can pull a mark far out, and the centre too.", "Densities of states are of both spins, and are converged to about 5%, except beside narrow peaks and in dips. Those at the Fermi level are averaged over about 0.1 eV, so beside a steep edge they take in its tail.", "The rest of the states lies in shells that aren't named, such as most elements' outer s, or in no orbital, as between the atoms. Most metals' empty p shells aren't projected on, so their neighbours' counts and shares take in part of that weight.", "The empty d shell of Ba is projected on for the shares, and not for the counts.", "The d shell of Ba is wide enough to take in part of the neighbours' states, so its weight at the Fermi level can be too high.", "These states are calculated without spin–orbit coupling, which would split Au 5d and Ba 5p."], "values": {"filled_shells": {"Ba 5p": {"electrons_per_atom": 6.0, "centre_eV": -14.35, "lower_mark_eV": -14.6, "upper_mark_eV": -14.2}, "Ag 4d": {"electrons_per_atom": 9.9, "centre_eV": -5.03, "lower_mark_eV": -5.4, "upper_mark_eV": -4.2}, "Au 5d": {"electrons_per_atom": 9.8, "centre_eV": -4.59, "lower_mark_eV": -5.2, "upper_mark_eV": -4.1}}, "states_at_the_fermi_level_per_eV_per_atom": 0.64, "mean_states_per_eV_per_atom_in_ranges_from_the_fermi_level": {"−1.5 to 0 eV": 0.33, "−0.3 to 0 eV": 0.54, "0 to 0.3 eV": 0.74, "0 to 1.5 eV": 1.1}, "shares_at_the_fermi_level_percent": {"Ba 5d": 66, "Au 5d": 2, "the rest": 32}, "states_at_the_fermi_level_per_eV_per_atom_of_its_element": {"Ba 5d": 0.85, "Ag 4d": 0.021, "Au 5d": 0.034}}, "structure": {"cell": {"a": 6.466, "b": 4.979, "c": 8.47, "beta": 90.32}, "sites": [["Ba", "1a", 0, 0, 0], ["Ba", "1a", 0.2213, 0, 0.4925], ["Ba", "1b", 0.4883, 0.5, 0.8701], ["Ba", "1b", 0.7183, 0.5, 0.3592], ["Ag", "1a", 0.7368, 0, 0.6481], ["Au", "1a", 0.4984, 0, 0.1417], ["Au", "1b", 0.2185, 0.5, 0.2205], ["Au", "1b", 0.9788, 0.5, 0.7164]], "relaxed_in": "r²SCAN", "starting_structure": "a calculated one from the Open Quantum Materials Database"}, "ground_state": {"method": "r²SCAN", "program": "our DFT code", "energy_above_hull_meV_per_atom": 0, "magnetic_order": "none"}, "notes_on_the_results": {"notes": ["Within 1.5 eV of the Fermi level the density of states, per eV and atom and averaged over about 0.1 eV, is highest (1.92) at +1.25 eV. Unaveraged, it is under 0.002, as in a gap or a very light band, from about −1.63 to −1.33 eV."]}, "run_times": {"this_property": ["Our DFT code, r²SCAN single point with density of states, 2 runs (8 atoms, 210 k-points, 1,040-point k-mesh for the density of states): 68 to 81 s each on 16 vCPUs (AMD EPYC).", "Of these, the runs added for the analysis of the shells (methods run: r²SCAN) used 18 vCPU-minutes.", "Of these, the runs added for the analysis of the Fermi level (methods run: r²SCAN) used 22 vCPU-minutes.", "A calculation may also rest on runs that weren't added for it."]}}